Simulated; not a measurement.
{"formula": "BiThNSe2", "space_group": "P4/nmm", "property": "band gap", "method": {"name": "HSE06, without phonons or spin–orbit coupling, but for the values that name the coupling", "program": "dft", "known_error": "In our tests on 56 compounds of Tl, Pb or Bi, HSE06 without spin–orbit coupling missed the measured gap by 0.5 eV on average, and was usually too wide."}, "notes": ["HSE06's band edges were sought on its k-mesh, at points where the ground state's bands lie at or near their edges, and where its own levels pointed to a narrower gap. So a place that symmetry doesn't fix is usually taken from those bands, and is only rough.", "The change that spin–orbit coupling makes to the gap is from HSE06 made self-consistent with it.", "The gap with the coupling is the one to compare with measurement.", "In our tests on 16 gaps under 4 eV, HSE06 with the coupling was 0.2 eV narrower than measured on average, and it can be 1 eV narrower in an ionic crystal.", "Coordinates of k are in the reciprocal axes of the conventional cell."], "caution": "Some of these results are doubtful; see the notes after them.", "values": {"band_gap_eV": 0.75, "gap_type": "indirect", "valence_top_at": "Γ", "conduction_bottom_at": "near k = (0.47, 0, 0)", "least_direct_gap_eV": 1.02, "least_direct_gap_at": "near k = (0.47, 0, 0)", "band_gap_with_spin_orbit_eV": 0.15, "least_direct_gap_with_spin_orbit_eV": 0.39}, "structure": {"origin_choice": 2, "cell": {"a": 4.099, "c": 14.743}, "sites": [["Bi", "2c", 0.25, 0.25, 0.367], ["Th", "2c", 0.25, 0.25, 0.9218], ["N", "2a", 0.75, 0.25, 0], ["Se", "2c", 0.25, 0.25, 0.1879], ["Se", "2c", 0.25, 0.25, 0.6012]], "relaxed_in": "r²SCAN+rVV10", "starting_structure": "a calculated one from the Alexandria database"}, "ground_state": {"method": "r²SCAN+rVV10", "program": "dft", "energy_above_hull_meV_per_atom": 13, "band_gap_eV": 0.43, "band_gap_with_spin_orbit_eV": 0.0, "magnetic_order": "none"}, "notes_on_the_results": {"notes": ["In so narrow a gap the coupling may have inverted the bands, which this calculation doesn't check.", "The remaining notes are on the crystal's structure and ground state.", "Spin–orbit coupling takes the ground state's density of states at the Fermi level from 0.00 to 0.03 per eV per atom."]}, "run_times": {"this_property": ["HSE06 single point with band energies, 2 runs (10 atoms): 18 s (50 k-points, bands at 7 k-points) and 26 s (98 k-points, bands at 6 k-points) on 16 vCPUs (Intel Xeon).", "HSE06+SOC single point with band energies, 10 runs (10 atoms, 50 k-points): from 1.9 min (bands at 1 k-point) to 4.0 min (bands at 10 k-points) on 32 vCPUs (Intel Xeon), summing to 31 min.", "Together these used 17 vCPU-hours."]}}